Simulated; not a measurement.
{"formula": "Cs4Sb2O5", "space_group": "Cm", "property": "electric field gradients and quadrupole couplings", "method": {"name": "r²SCAN+rVV10", "program": "dft", "known_error": "In our tests on 74 crystals, 83 quadrupole couplings of various elements lay typically 10% from the measured ones, and within 25% four times in five, though small ones can be far off."}, "notes": ["The gradients are for atoms at rest. Vzz is the tensor's principal value of largest size. A coupling is the size of eQVzz/h, for the isotope's tabulated quadrupole moment Q (Stone, IAEA, INDC(NDS)-0833, 2021). A site's number counts its element's sites in the structure's order.", "Spin–orbit coupling is left out, which can move the gradients at and beside Sb. In our tests it moved some heavy elements' by next to nothing, and Bi's in Bi₂Se₃ by over half.", "The remaining notes are on the crystal's structure and ground state.", "A real form can lie above another if it is made at high pressure or temperature. DFT can also misrank two forms, as r²SCAN puts rutile above anatase, and hcp Co above bcc.", "The gap in r²SCAN+rVV10 is typically 20 to 30% too narrow, by our tests."], "caution": "Some of these results are doubtful; see the notes after them.", "values": {"sites": {"Cs1": {"Vzz_1e21_V_per_m2": 13.8, "asymmetry": 0.01, "isotope": "133Cs", "quadrupole_coupling_size_MHz": 1.14, "highest_NQR_line_MHz": 0.244}, "Cs2": {"Vzz_1e21_V_per_m2": 21.1, "asymmetry": 0.21, "isotope": "133Cs", "quadrupole_coupling_size_MHz": 1.75, "highest_NQR_line_MHz": 0.374}, "Cs3": {"Vzz_1e21_V_per_m2": -6.42, "asymmetry": 0.26, "isotope": "133Cs", "quadrupole_coupling_size_MHz": 0.532, "highest_NQR_line_MHz": 0.113}, "Cs4": {"Vzz_1e21_V_per_m2": -5.62, "asymmetry": 0.51, "isotope": "133Cs", "quadrupole_coupling_size_MHz": 0.466, "highest_NQR_line_MHz": 0.097}, "Sb1": {"Vzz_1e21_V_per_m2": -32.6, "asymmetry": 0.82, "Vzz_axis": "at 54° to its shortest bond (to O)", "isotope": "121Sb", "quadrupole_coupling_size_MHz": 428, "highest_NQR_line_MHz": 117}, "Sb2": {"Vzz_1e21_V_per_m2": -32.5, "asymmetry": 0.84, "Vzz_axis": "at 56° to its shortest bond (to O)", "isotope": "121Sb", "quadrupole_coupling_size_MHz": 426, "highest_NQR_line_MHz": 116}, "O1": {"Vzz_1e21_V_per_m2": 10.6, "asymmetry": 0.13, "isotope": "17O", "quadrupole_coupling_size_MHz": 6.57, "highest_NQR_line_MHz": 1.96}, "O2": {"Vzz_1e21_V_per_m2": 7.73, "asymmetry": 0.24, "isotope": "17O", "quadrupole_coupling_size_MHz": 4.79, "highest_NQR_line_MHz": 1.42}, "O3": {"Vzz_1e21_V_per_m2": 7.82, "asymmetry": 0.31, "isotope": "17O", "quadrupole_coupling_size_MHz": 4.84, "highest_NQR_line_MHz": 1.43}}}, "structure": {"cell": {"a": 10.508, "b": 6.895, "c": 8.115, "beta": 99.52}, "sites": [["Cs", "2a", 0, 0, 0], ["Cs", "2a", 0.0089, 0, 0.5127], ["Cs", "2a", 0.3316, 0, 0.3497], ["Cs", "2a", 0.6623, 0, 0.6506], ["Sb", "2a", 0.3585, 0, 0.8399], ["Sb", "2a", 0.6562, 0, 0.1825], ["O", "2a", 0.5419, 0, 0.9602], ["O", "4b", 0.0861, 0.2854, 0.287], ["O", "4b", 0.378, 0.2131, 0.6957]], "relaxed_in": "r²SCAN+rVV10", "starting_structure": "a calculated one from the Materials Project"}, "ground_state": {"method": "r²SCAN+rVV10", "program": "dft", "energy_above_hull_meV_per_atom": 11, "magnetic_order": "none"}, "notes_on_the_results": {"notes": ["By Löwdin's projections, Sb1's p orbital along the axis of Vzz holds 0.95 electrons, and the two across it 0.60 each on average; Sb2's p orbital along the axis of Vzz holds 0.96 electrons, and the two across it 0.59 each on average. These counts move charge from anions to cations, so they compare only between sites with like neighbours, and to about 0.03 electron. In our tests such counts followed large changes of a gradient, but not always those of about 10%.", "Where the asymmetry is near 1, Vzz's sign and axis say little.", "The remaining notes are on the crystal's structure and ground state.", "The crystal lies 11 meV per atom above another structure of this formula, one built by analogy with a form of Rb₄Sb₂O₅, in space group Pnma."]}, "run_times": {"this_property": ["r²SCAN+rVV10 single point with electric field gradients (11 atoms, 144 k-points): 16 s on 16 vCPUs (AMD EPYC).", "r²SCAN+rVV10 single point (11 atoms, 144 k-points): 16 s on 16 vCPUs (AMD EPYC).", "Together these used 8.5 vCPU-minutes."]}}